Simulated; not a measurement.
{"step": "Rh(acac)3* → Rh(CH3C(O)CHC(CH2)O)(acac)2* + H*", "covered_by": "CO*, 9 in the cell, or 5.7 a nm²", "abbreviations": {"acac": "acetylacetonate, C5H7O2"}, "face": "Rh(111)", "about": "Part of a network of reactions for the thermal atomic layer deposition of Rh on itself. The slab was cut from the crystal at rev-vdW-DF2's lattice (a = 3.811 Å), and is 6.6 Å thick, with its lowest 50% of atoms held. In rev-vdW-DF2's tests of this slab with Cl, CO and an adatom, a finer k-mesh than the energies' moved an energy of adsorption by up to 0.01 eV (0.6%), a wider cell (where the site was the same) by 0.04 eV (2.1%), and more held layers by 0.06 eV (3.0%), where the percentages are of those energies' mean size. The clean slab has no moment in rev-vdW-DF2, but r²SCAN+rVV10 has a magnetic state that is 3 meV an atom lower, which isn't used.", "method": "Plane-wave PAW DFT in our DFT code. rev-vdW-DF2 made the structures and vibrations, from starts that learned potentials proposed, and r²SCAN+rVV10, optB88-vdW and RPBE are single points on those structures. optB88-vdW is close kin to rev-vdW-DF2, so their agreement shows little. RPBE has no dispersion, so it binds large fragments too weakly, to the slab and to each other. A star marks what is adsorbed. Energies are electronic, with no zero-point energy unless they say so. PET-MAD ran with D3 dispersion. The slab is Rh100, with its lowest 50 atoms held, in a cell of 1.57 nm² by 27.5 Å, with a dipole correction. Its k-mesh is 2×2 shifted for structures and 3×3 for energies, which are extrapolated from a Gaussian smearing of 0.2 eV. Each energy had a search for lower electronic states. rev-vdW-DF2's also tested for a magnet, and the other methods have spin only where it found one. In a bond or a structure the slab's atoms are marked (s) and the layer's (l), and z is from the slab's highest atom under the layer alone. Atoms count as bonded within 1.22 times the sum of their covalent radii plus 0.1 Å, and hollows of different stacking aren't told apart. Wavenumbers are with the slab held still, so by the reduced mass the stretch of a bond to one of its atoms is too low, by up to about half where that atom is much the lighter. The layer is held still too, so the stretch of a heavy atom's bond to one of its light atoms can be several times too low. The layer's copies are spectators, and whatever the equation names is added to them. Every structure has that same count, which stay whole on the slab but are arranged anew, and its energy is taken against the layer alone, as its own search arranged it, which needn't be the lowest way. What is added can squeeze the spectators into the rest of a small cell, which can cost more than on a wide face at this coverage. Only a metal atom that is added, bare or in a complex, may bond to spectators, and not if one of its ligands is their like. Any other bond to one counts as another species, and so as another step. Whether such a layer would form, or last at a process's temperature, isn't tested here. Each reactant and product is at its lowest found, in a cell of its own with the whole layer. But Rh(acac)3* was sought by landing the free molecule, so a lower form may lie behind a barrier. A path may pass through such a form, and the values still count from the given one.", "the_layer_alone_in_rev-vdW-DF2": {"copies_by_their_bonds": {"C to 3 Rh": 9}}, "search": "The learned potential PET-MAD began 18 scans and 40 guesses with the bonds half made, tried tops in 64 further arrangements of the spectators, and refined the lowest. DFT tried 3 of its lowest paths, and a lower one may exist. Moves between sites, of the spectators too, are taken to be faster than the step.", "known_errors": ["Against 15 barriers of small molecules on Ru, Rh, Ir and NiAl, derived from measurements (three are those of functionals that match molecular beams, one of them RPBE), the mean absolute error was 0.41 eV (46% of the mean size) in rev-vdW-DF2, 0.50 (55%) in r²SCAN+rVV10, 0.35 (39%) in optB88-vdW and 0.16 (18%) in RPBE. On average rev-vdW-DF2 put the 7 from the gas 0.56 eV (77%) too low, the 5 splittings on the surface 0.29 eV (31%) too low and the 3 recombinations 0.28 eV (22%) too high. In rev-vdW-DF2, 29 differences between them of over 0.2 eV (0.87 on average) were 58% off, and 86% had the right sign. So rev-vdW-DF2 missed our pass mark (0.2 eV and 25%, with differences under 50% off and 85% right in sign). RPBE met it. Trends between faces are barely tested. No measured case had a halogen, a precursor or a large ligand, or was on Mo or a silicide.", "In all 26 whole reactions that were checked against tabulated enthalpies (of metal halides, carbonyls and RuO₄), all four methods put the way from the gaseous precursor to the film too far uphill, by a mean 1.6 to 1.9 eV a molecule (47% to 57% of the mean size). Their spread doesn't show this error, and how it's shared among the steps is unknown.", "That check is of clean faces. Among spectators only two values were checked, water's binding among O on Ru and CO's barrier to burning among O on Rh (with 0.44 of a layer, against the measured 0.5), and the mean absolute error was 0.18 eV (20% of the mean size) in rev-vdW-DF2, 0.33 (37%) in r²SCAN+rVV10, 0.18 (21%) in optB88-vdW and 0.27 (30%) in RPBE. These are too few for a pass.", "A lower arrangement may exist. A fragment that is no step's reactant has seldom had such a start.", "Of 161 random states and tops on covered faces, a search twice as long from another seed found one lower by over 0.1 eV for 29 (18%), by 1.12 eV at most, and only a higher one for 25. It found one for 1 of the 2 that had none.", "In 14 random cases with no spin in the narrower cells, VASP's r²SCAN+rVV10 gave the saddles' heights over their two ends within 0.008 eV of this program's on average (1.0% of their mean size), and 0.04 eV at worst."], "outcome": "The top is a saddle that was converged on DFT's forces, with a negative curvature along its mode. DFT relaxations from its two sides gave the structures before and after it. Those could stop at 0.05 eV/Å, so either may be a shelf and no true minimum.", "top_above_the_reactants_eV": {"covered": {"rev-vdW-DF2": 0.4, "r²SCAN+rVV10": 0.31, "optB88-vdW": 0.46, "RPBE": 0.42, "range": "0.15 eV, 38% of their mean size (0.15 eV without RPBE)"}, "clean": {"rev-vdW-DF2": 0.39, "r²SCAN+rVV10": 0.33, "optB88-vdW": 0.5, "RPBE": 0.5}}, "top_above_the_free_molecule_eV": {"covered": {"rev-vdW-DF2": -2.05, "r²SCAN+rVV10": -3.16, "optB88-vdW": -2.24, "RPBE": 3.19, "range": "6.35 eV, 239% of their mean size (1.11 eV without RPBE)", "signs": "differ, but only by RPBE's"}, "clean": {"rev-vdW-DF2": -2.05, "r²SCAN+rVV10": -2.94, "optB88-vdW": -2.02, "RPBE": 2.06}}, "rise_of_the_top_from_the_clean_face_eV": {"rev-vdW-DF2": -0.01, "r²SCAN+rVV10": -0.22, "optB88-vdW": -0.22, "RPBE": 1.14, "range": "1.36 eV, 342% of their mean size (0.21 eV without RPBE)", "signs": "differ, but only by RPBE's"}, "rates": {"about": "By transition-state theory, at kT/h over the highest in free energy of the top and the two sides, with no tunnelling, diffusion or count of equivalent paths. Where two fragments meet, a constant is per site, and is to be multiplied by both coverages. The adsorbate's atoms vibrate harmonically on a rigid slab, with imaginary modes and those under 50 cm⁻¹ raised to that, which understates the entropy of what is loosely bound. They leave out the layer's own vibrations and the entropy of its arrangements. The products apart have no energy here, so no rise to them is counted.", "°C": [200, 300, 400], "forward": {"rev-vdW-DF2_zero_point_change_to_the_top_eV": -0.13, "rev-vdW-DF2_prefactor_over_the_top_at_300_°C_per_s": "5.1e+12", "log10_rate_constant_per_s": {"rev-vdW-DF2": [9.8, 10.4, 10.8], "r²SCAN+rVV10": [10.8, 11.2, 11.5], "optB88-vdW": [9.2, 9.8, 10.3], "RPBE": [9.6, 10.2, 10.6], "range": [1.6, 1.4, 1.2], "range_without_RPBE": [1.6, 1.4, 1.2]}}, "from_the_gas": {"about": "Of an ideal gas that is trapped at every collision, and then either leaves or takes this step, on 15 sites a nm². It assumes a free way to where the path begins, which may be a ready hole in the layer, so the real chance may be orders of magnitude lower.", "collisions_per_site_and_s_at_10_Pa": [4000.0, 3700.0, 3400.0], "log10_chance_per_collision_if_the_way_in_is_free": {"rev-vdW-DF2": [0.0, 0.0, 0.0], "r²SCAN+rVV10": [0.0, 0.0, 0.0], "optB88-vdW": [0.0, 0.0, 0.0], "RPBE": [-43.6, -37.9, -33.8], "range": [43.6, 37.9, 33.8], "range_without_RPBE": [0.0, 0.0, 0.0]}}}, "in_rev-vdW-DF2": {"apart": {"Rh(acac)3*": "C to 1 Rh (×5); O to 1 Rh (×3)", "H*": "H to 3 Rh"}, "along_the_path": {"before": {"eV_against_the_top_on_the_structures_mesh": -0.28, "parting_C11–H12_Å": 1.1, "bonded": "C to 1 Rh (×5); O to 1 Rh (×3)"}, "top": {"eV_against_the_top_on_the_structures_mesh": 0.0, "parting_C11–H12_Å": 1.44, "bonded": "C to 1 Rh (×6); H to 2 Rh; O to 1 Rh (×3)"}, "after": {"eV_against_the_top_on_the_structures_mesh": -0.22, "parting_C11–H12_Å": 2.12, "bonded": "C to 1 Rh (×6); H to 3 Rh; O to 1 Rh (×3)"}}, "at_the_top": {"bonds_to_the_slab_Å": {"C8–Rh(s)": [2.24], "C10–Rh(s)": [2.26], "C11–Rh(s)": [2.26], "H12–Rh(s)": [1.74, 1.94], "O15–Rh(s)": [2.08], "C34–Rh(s)": [2.17], "O35–Rh(s)": [2.08], "C36–Rh(s)": [2.18], "C38–Rh(s)": [2.21], "O43–Rh(s)": [2.15]}, "own_bonds_Å": {"C2–C6": 1.49, "Rh1–O7": 2.0, "C6–O7": 1.27, "C6–C8": 1.46, "C8–C10": 1.47, "C10–C11": 1.45, "Rh1–O15": 2.07, "C10–O15": 1.36, "C16–C20": 1.51, "Rh1–O21": 2.0, "C20–O21": 1.29, "C20–C22": 1.4, "C22–C24": 1.41, "C24–C25": 1.5, "Rh1–O29": 1.99, "C24–O29": 1.28, "C30–C34": 1.51, "Rh1–O35": 2.05, "C34–O35": 1.4, "C34–C36": 1.47, "C36–C38": 1.44, "C38–C39": 1.5, "Rh1–O43": 2.05, "C38–O43": 1.38}, "bader_charge_e": -0.16, "bader_charges_e": {"Rh1": 1.38, "C2": 0.02, "C6": 0.79, "O7": -1.03, "C8": -0.11, "C10": 0.52, "C11": -0.1, "O15": -0.99, "C16": 0.03, "C20": 0.7, "O21": -1.04, "C22": -0.04, "C24": 0.76, "C25": 0.02, "O29": -1.02, "C30": 0.02, "C34": 0.42, "O35": -0.96, "C36": -0.07, "C38": 0.48, "C39": 0.03, "O43": -0.97}, "work_function_eV": {"the_layer_alone": 6.86, "with_it": 4.79}, "wavenumbers_cm-1": "669i 43 55 64 72 89 93 100 105 113 121 131 153 168 181 186 199 204 222 233 235 240 248 253 258 264 267 271 302 319 330 339 356 378 386 393 411 433 435 445 459 472 484 510 542 550 560 589 596 642 651 656 658 689 696 774 801 806 823 869 888 894 926 929 936 941 978 981 992 1001 1002 1006 1015 1015 1021 1046 1047 1071 1147 1163 1182 1185 1212 1228 1240 1258 1341 1343 1345 1346 1350 1361 1385 1389 1394 1397 1401 1411 1414 1415 1419 1426 1427 1428 1449 1469 1485 1503 1542 2878 2934 2942 2953 2954 2960 2988 2999 3008 3010 3017 3023 3051 3059 3060 3067 3070 3081 3085 3115", "to_the_nearest_spectators_Å": ["H40–O(l) 2.35", "H31–O(l) 2.37", "H5–O(l) 2.40"], "structure_Å": "Rh1 0.00 0.00 3.05; C2 -3.83 1.39 3.92; H3 -4.45 2.22 3.56; H4 -3.75 1.42 5.02; H5 -4.33 0.45 3.66; C6 -2.47 1.39 3.33; O7 -1.59 0.76 3.99; C8 -2.18 2.20 2.14; H9 -2.89 3.04 2.16; C10 -0.79 2.65 1.96; C11 -0.40 4.02 2.28; H12 -0.06 4.94 1.23; H13 -1.15 4.63 2.79; H14 0.62 4.10 2.68; O15 0.19 1.72 1.90; C16 0.39 -2.83 6.21; H17 1.08 -2.91 7.06; H18 0.48 -3.72 5.57; H19 -0.65 -2.81 6.58; C20 0.65 -1.59 5.39; O21 -0.11 -1.51 4.35; C22 1.63 -0.69 5.78; H23 2.21 -0.93 6.67; C24 1.94 0.54 5.15; C25 3.04 1.41 5.68; H26 2.79 2.46 5.53; H27 3.26 1.20 6.73; H28 3.95 1.20 5.08; O29 1.35 1.01 4.12; C30 -2.59 -2.67 2.96; H31 -2.73 -3.75 3.05; H32 -2.29 -2.27 3.95; H33 -3.55 -2.21 2.68; C34 -1.51 -2.32 1.97; O35 -1.37 -0.93 1.84; C36 -0.23 -3.04 2.04; H37 -0.30 -4.05 2.46; C38 1.10 -2.47 2.05; C39 2.22 -3.20 2.73; H40 2.05 -4.28 2.79; H41 3.19 -3.00 2.23; H42 2.33 -2.79 3.75; O43 1.37 -1.12 2.00; Rh(s) -2.28 1.61 -0.01; Rh(s) -0.79 3.88 0.06; Rh(s) 0.54 6.25 -0.08; Rh(s) 0.50 1.57 -0.15; Rh(s) -2.14 -2.98 0.01; Rh(s) -0.89 -0.69 -0.17; Rh(s) 0.55 -3.09 0.00; Rh(s) 1.80 -0.74 -0.07; O(l) 3.12 -6.36 2.51; O(l) -2.02 -5.96 2.56; O(l) -6.39 0.90 2.51"}}, "notes": ["In RPBE the reactant lies above the free molecule at this structure, so barriers and rates from that state mean little there."], "doubts": ["The barrier to getting through the layer from the gas has no estimate here, and may be what limits this step."], "run_times": ["a search for a fragment's layers with the learned potential PET-MAD (162 atoms): 3,281 s on 16 vCPUs (AMD EPYC).", "anneals by molecular dynamics, and relaxations with a learned potential, and not DFT (118 atoms): 119 s on one shared H100.", "relaxations with a learned potential, and not DFT (118 atoms): 2 s on one shared H100.", "rev-vdW-DF2 relaxation of a slab in our DFT code, 4 runs (118 atoms): 148 to 1,410 s each on 16 vCPUs (AMD EPYC, Intel Xeon).", "rev-vdW-DF2 single point on a slab in our DFT code, with a search for lower electronic states, 3 runs (118 atoms): 60 to 1,902 s each on 16 vCPUs (AMD EPYC, Intel Xeon).", "a search for a fragment's poses with the learned potential PET-MAD (143 atoms): 920 s on 16 vCPUs (AMD EPYC).", "a search for a step's saddles with the learned potential PET-MAD, 2 runs (143 to 161 atoms): 905 to 2,527 s each on 16 vCPUs (AMD EPYC, Intel Xeon).", "a search for a fragment's poses among spectators with the learned potential PET-MAD (161 atoms): 1,715 s on 16 vCPUs (Intel Xeon).", "rev-vdW-DF2 search for a saddle and its ends in our DFT code, with the learned potential PET-MAD choosing the steps (161 atoms): 4,821 s on 16 vCPUs (AMD EPYC).", "r²SCAN+rVV10 single point on a slab in our DFT code, with a search for lower electronic states, 2 runs (118 to 161 atoms): 494 to 2,281 s each on 16 vCPUs (AMD EPYC, Intel Xeon).", "optB88-vdW single point on a slab in our DFT code, with a search for lower electronic states, 2 runs (118 to 161 atoms): 214 s each on 16 vCPUs (AMD EPYC, Intel Xeon).", "RPBE single point on a slab in our DFT code, with a search for lower electronic states, 2 runs (118 to 161 atoms): 326 to 388 s each on 16 vCPUs (Intel Xeon).", "a run of our DFT code that needed more memory (161 atoms): 2,514 s on 16 vCPUs (Intel Xeon).", "rev-vdW-DF2 single point on a slab in our DFT code, with a search for lower electronic states (161 atoms): 1,795 s on 32 vCPUs (Intel Xeon).", "rev-vdW-DF2 force constants of an adsorbate by finite differences in our DFT code, 8 runs (161 atoms): 1,432 to 5,448 s each on 16 vCPUs (AMD EPYC, Intel Xeon)."]}